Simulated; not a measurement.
{"material": "amorphous SiO₂/largely crystalline HfO₂ with an oxide layer of 50% Al and 50% Lu", "family": "dipole layers between amorphous silica and largely crystalline hafnia", "design": {"dopant": "Al", "codopant": "Lu", "share": 50}, "added_cations_1e14_per_cm2": {"Al": 3.63, "Lu": 3.63}, "method": "Learned potentials made this structure. NEP89 quenched the two films, and PET-MAD relaxed them, and then, with every mass set to 25 u, melted the middle of the stack at 5000 K, held it at 3200 K for 4.5 ps, cooled it to 1400 K in 9 ps and then to 100 K, and relaxed it. r²SCAN at 500 eV (PAW, Γ point, dipole correction) then relaxed it for up to 12 steps, towards 0.12 eV/Å. Atoms tagged 0 stayed where the potentials put them, and those tagged 2 moved as one body. The undoped stacks' and crystalline oxides' values were calculated beforehand in the DFT code, with the same PAW files. A threshold shift is the vacuum step of a blank, which is the same stack with a layer of HfO₂, less this stack's.", "check_against_measurements": "This method missed its check: for six elements, differences between mean shifts were 0.32 V off, where 0.25 was allowed and predicting no change gives 0.44. That supports a large change's direction, and not its size. The other quantities are unchecked. Measured with Al alone, in other stacks: +40 mV for each 10¹⁴/cm² (Suarez-Segovia et al., IEEE Electron Device Letters), and +0.12 V for 0.56 nm of its oxide (Zheng et al., IEEE Transactions on Electron Devices, 2022). No measured shift was compared for Lu.", "limits": "There is no silicon channel, gate metal or fixed charge, and the layer was put at the interface by hand. The potentials have no explicit long-range electrostatics. PET-MAD's energies favour large dipoles more than r²SCAN's do, so it probably exaggerates differences between layers. The slab's free faces can set its gap. The melt's height is fixed by an assumed volume for each oxide, which the added thickness mostly repeats.", "note": "This is one small glass. Its step scatters from glass to glass by 0.6 to 1.2 V, depending on the layer, so only the mean of many is a prediction. A state's shares are as the DFT code divides it among the atoms, and another division would give other shares.", "zero_of_the_shifts": "The blank only adds HfO₂ to HfO₂, which should shift nothing, yet its vacuum step lies 0.26 ± 0.05 V from that of the stack with no layer, for an unknown cause. So the zero of these shifts is unsure by about that much, and those from the blank were mostly more negative than the measured ones. This layer's mean shift is negative from the blank and positive from the stack with no layer, so the calculation doesn't show which way it moves a threshold.", "threshold_shift_of_all_cells_V": {"mean": -0.135, "standard_error": 0.084, "cells": 128, "mean_from_the_stack_with_no_layer": 0.13}, "r2SCAN": {"vacuum_step_hafnia_less_silica_eV": -1.505, "slab_gap_eV": 4.27, "highest_filled_state_shares": {"Si": 0.04, "O": 0.96, "Hf": 0.0, "Al": 0.0, "Lu": 0.0}, "lowest_empty_state_shares": {"Si": 0.01, "O": 0.44, "Hf": 0.53, "Al": 0.01, "Lu": 0.01}, "threshold_shift_V": -0.121, "largest_force_left_eV_per_angstrom": 0.376, "dopants": {"Al": {"effective_coordination_number": 4.18, "oxygen_bond_angstrom": 1.796, "share_of_its_oxygens_on_Si": 0.31, "share_of_its_oxygens_on_Hf": 0.62}, "Lu": {"effective_coordination_number": 5.69, "oxygen_bond_angstrom": 2.255, "share_of_its_oxygens_on_Si": 0.58, "share_of_its_oxygens_on_Hf": 0.42}}, "Si_O_Si_bridges": 41, "oxygens_on_one_Si": 15, "O_O_bonds": 0}, "structure_from_the_learned_potentials": {"cell_angstrom": [10.5, 10.5, 29.0], "elements": "Si Si O O Si O O Si O Si Si Si O O O O Si Si O O O O Si O O O O O Si O Si O O O O O Si O Si O Si O O O O O O O O O Si O Si Si Si Si O Si O O O O O Si Si O O O O O O Si O O O O O O Hf O O O O O Hf O O Hf O Hf O O Hf O O O Hf Hf O Hf Hf O O Hf O O O O Hf Hf O Hf Hf Hf O O O O Hf O O O O O O O Hf O Hf Hf O O Hf O O O O Hf Hf Hf O Hf O O Al Lu Lu O O O O O O O Lu Al Al O O O O Lu O Al", "tags": "10011110111001011101001010100101101010011100011111101000111000010011101011221221211222222111112112122221121222212121111222111111212221212121112211111111111111111111", "positions_angstrom": [[9.171, 6.297, 11.429], [10.06, 7.42, 6.445], [2.42, 7.739, 7.583], [3.599, 7.957, 9.879], [9.011, 2.801, 16.171], [0.529, 3.465, 9.566], [5.87, 6.042, 9.408], [6.4, 3.985, 6.991], [5.433, 10.281, 10.724], [2.342, 1.869, 12.11], [8.736, 1.182, 11.911], [7.18, 6.887, 6.139], [9.618, 8.591, 7.497], [5.278, 10.426, 13.58], [2.889, 2.609, 8.507], [0.917, 9.395, 10.106], [0.229, 3.599, 11.148], [7.293, 5.234, 9.467], [6.654, 5.325, 6.049], [0.616, 5.552, 14.192], [2.307, 5.9, 5.788], [6.117, 7.909, 5.408], [5.343, 5.148, 10.723], [0.992, 3.598, 6.982], [4.141, 4.211, 10.172], [8.722, 7.001, 5.579], [1.065, 9.063, 12.932], [6.251, 1.048, 8.555], [8.091, 9.01, 7.862], [6.797, 4.377, 10.806], [3.432, 8.661, 8.434], [2.073, 1.089, 10.704], [7.02, 0.174, 17.197], [0.709, 1.144, 8.429], [9.686, 2.468, 11.669], [4.889, 4.062, 7.561], [10.29, 5.614, 15.582], [2.571, 5.163, 8.262], [4.986, 8.916, 6.033], [2.307, 6.66, 11.916], [1.622, 0.193, 9.426], [1.747, 1.068, 13.386], [0.806, 8.001, 5.541], [0.138, 6.085, 7.206], [6.625, 2.439, 6.41], [6.76, 8.709, 12.215], [7.592, 1.188, 10.812], [8.55, 6.112, 9.929], [1.61, 3.371, 12.01], [10.18, 5.042, 11.574], [3.621, 7.397, 11.379], [2.778, 10.134, 8.426], [0.236, 9.072, 11.548], [1.266, 2.675, 8.316], [3.678, 4.028, 8.628], [6.469, 0.862, 6.93], [4.775, 6.278, 11.732], [5.439, 9.597, 12.209], [8.148, 6.345, 12.714], [7.447, 4.266, 8.19], [7.717, 10.283, 6.874], [4.834, 8.659, 7.639], [3.55, 8.438, 5.346], [6.731, 0.218, 9.854], [1.484, 5.181, 7.036], [7.299, 7.582, 7.624], [3.889, 2.114, 12.329], [7.722, 9.51, 9.36], [3.247, 7.064, 14.641], [5.354, 0.035, 6.006], [4.002, 8.721, 12.298], [2.321, 7.546, 5.968], [2.617, 7.862, 19.958], [5.645, 4.976, 16.341], [3.743, 4.435, 23.602], [6.188, 7.929, 23.65], [7.641, 1.186, 19.799], [6.508, 6.177, 21.838], [7.625, 0.929, 22.118], [0.703, 6.4, 16.626], [3.787, 6.174, 21.642], [9.564, 8.878, 17.216], [4.33, 9.087, 15.905], [9.042, 9.677, 21.641], [7.625, 4.428, 22.124], [8.996, 7.929, 23.599], [3.742, 0.93, 23.593], [2.376, 7.926, 22.12], [6.183, 0.925, 23.643], [1.546, 7.502, 18.007], [2.673, 2.928, 17.45], [7.7, 3.002, 15.264], [0.26, 10.446, 17.241], [3.41, 4.042, 14.567], [8.989, 0.931, 23.594], [7.822, 7.846, 19.869], [2.439, 5.602, 13.622], [10.29, 6.177, 23.227], [1.907, 9.518, 18.099], [2.376, 4.428, 22.124], [5.041, 9.675, 23.222], [6.507, 2.679, 21.836], [1.262, 9.678, 21.84], [6.882, 4.49, 18.019], [5.009, 2.065, 15.14], [6.187, 4.424, 23.654], [1.231, 9.994, 15.557], [9.035, 2.682, 21.642], [5.038, 6.176, 23.23], [2.373, 0.929, 22.122], [3.786, 2.685, 21.643], [9.04, 6.218, 19.554], [7.628, 7.927, 22.123], [4.297, 3.382, 16.431], [1.257, 6.176, 21.833], [0.18, 1.416, 18.694], [5.619, 5.319, 19.191], [4.989, 8.115, 19.23], [9.213, 2.585, 19.561], [8.994, 4.435, 23.6], [3.789, 9.675, 21.637], [1.256, 2.678, 21.832], [2.575, 1.001, 19.977], [6.755, 7.895, 16.984], [0.172, 3.93, 19.43], [0.252, 7.011, 19.312], [1.868, 2.842, 19.225], [6.2, 6.952, 14.501], [10.288, 9.676, 23.229], [3.975, 6.203, 19.572], [0.938, 7.925, 23.65], [0.932, 0.929, 23.651], [5.038, 2.678, 23.228], [8.154, 8.963, 14.706], [0.936, 4.425, 23.65], [7.982, 4.332, 19.922], [3.745, 7.928, 23.592], [3.506, 9.74, 19.531], [10.287, 2.678, 23.227], [6.647, 8.971, 18.642], [5.254, 0.092, 19.048], [4.843, 7.254, 16.004], [6.512, 9.676, 21.83], [9.035, 6.179, 21.641], [7.416, 7.816, 13.522], [6.78, 0.633, 15.019], [2.989, 9.467, 14.277], [8.888, 6.422, 15.349], [9.728, 10.362, 11.817], [8.304, 1.064, 13.455], [5.76, 4.087, 13.141], [3.379, 6.604, 17.614], [9.749, 1.344, 15.947], [8.382, 2.891, 17.704], [10.424, 0.172, 14.025], [8.4, 7.952, 16.188], [4.586, 2.969, 13.628], [5.657, 2.739, 17.872], [10.02, 4.047, 15.968], [2.754, 4.544, 19.922], [8.291, 5.852, 17.773], [7.097, 4.958, 14.331], [9.901, 7.721, 11.393], [6.442, 1.278, 18.463]]}, "structure_after_r2SCAN": {"cell_angstrom": [10.5, 10.5, 29.0], "elements": "Si Si O O Si O O Si O Si Si Si O O O O Si Si O O O O Si O O O O O Si O Si O O O O O Si O Si O Si O O O O O O O O O Si O Si Si Si Si O Si O O O O O Si Si O O O O O O Si O O O O O O Hf O O O O O Hf O O Hf O Hf O O Hf O O O Hf Hf O Hf Hf O O Hf O O O O Hf Hf O Hf Hf Hf O O O O Hf O O O O O O O Hf O Hf Hf O O Hf O O O O Hf Hf Hf O Hf O O Al Lu Lu O O O O O O O Lu Al Al O O O O Lu O Al", "tags": "10011110111001011101001010100101101010011100011111101000111000010011101011221221211222222111112112122221121222212121111222111111212221212121112211111111111111111111", "positions_angstrom": [[9.163, 6.279, 11.291], [10.06, 7.42, 6.445], [2.42, 7.739, 7.583], [3.695, 8.016, 9.863], [9.107, 2.943, 15.934], [0.544, 3.474, 9.554], [5.844, 5.944, 9.612], [6.4, 3.985, 6.991], [5.426, 10.337, 10.729], [2.202, 1.773, 12.156], [8.772, 1.174, 11.82], [7.18, 6.887, 6.139], [9.618, 8.591, 7.497], [5.377, 10.498, 13.579], [2.889, 2.609, 8.507], [0.914, 9.34, 10.017], [0.227, 3.599, 11.122], [7.257, 5.18, 9.498], [6.654, 5.325, 6.049], [0.626, 5.679, 13.959], [2.307, 5.9, 5.788], [6.117, 7.909, 5.408], [5.385, 4.938, 10.982], [0.992, 3.598, 6.982], [4.172, 4.12, 10.194], [8.722, 7.001, 5.579], [1.008, 8.97, 12.85], [6.251, 1.048, 8.555], [8.091, 9.01, 7.862], [6.938, 4.254, 10.816], [3.432, 8.661, 8.434], [1.969, 1.04, 10.725], [7.028, 0.468, 16.994], [0.709, 1.144, 8.429], [9.674, 2.482, 11.616], [4.889, 4.062, 7.561], [10.274, 5.669, 15.319], [2.571, 5.163, 8.262], [4.986, 8.916, 6.033], [2.268, 6.79, 11.737], [1.606, 0.177, 9.401], [1.59, 0.949, 13.405], [0.806, 8.001, 5.541], [0.138, 6.085, 7.206], [6.625, 2.439, 6.41], [6.844, 8.828, 12.175], [7.612, 1.206, 10.75], [8.552, 6.08, 9.813], [1.573, 3.327, 12.03], [10.195, 5.057, 11.507], [3.682, 7.441, 11.337], [2.778, 10.134, 8.426], [0.224, 9.029, 11.444], [1.266, 2.675, 8.316], [3.678, 4.028, 8.628], [6.469, 0.862, 6.93], [4.7, 6.258, 11.775], [5.48, 9.655, 12.213], [8.085, 6.339, 12.532], [7.447, 4.266, 8.19], [7.717, 10.283, 6.874], [4.834, 8.659, 7.639], [3.55, 8.438, 5.346], [6.726, 0.216, 9.843], [1.484, 5.181, 7.036], [7.299, 7.582, 7.624], [3.764, 1.946, 12.379], [7.71, 9.502, 9.358], [3.219, 7.129, 14.471], [5.354, 0.035, 6.006], [4.053, 8.762, 12.294], [2.321, 7.546, 5.968], [2.709, 8.106, 19.707], [5.701, 5.201, 16.094], [3.864, 4.728, 23.349], [6.309, 8.222, 23.396], [7.711, 1.504, 19.571], [6.629, 6.47, 21.584], [7.746, 1.223, 21.864], [0.513, 6.694, 16.311], [3.908, 6.467, 21.388], [9.299, 9.05, 17.248], [4.067, 9.177, 15.854], [9.162, 9.97, 21.387], [7.746, 4.722, 21.87], [9.116, 8.223, 23.345], [3.862, 1.223, 23.339], [2.497, 8.22, 21.866], [6.304, 1.218, 23.389], [1.621, 7.728, 17.606], [2.752, 3.131, 17.261], [7.829, 3.183, 14.961], [0.114, 10.544, 17.205], [3.415, 4.174, 14.403], [9.11, 1.225, 23.341], [7.883, 8.153, 19.648], [2.446, 5.71, 13.396], [10.41, 6.47, 22.973], [1.839, 9.743, 17.995], [2.497, 4.722, 21.87], [5.162, 9.968, 22.968], [6.628, 2.973, 21.582], [1.382, 9.971, 21.586], [6.966, 4.802, 17.769], [5.134, 2.371, 14.947], [6.308, 4.718, 23.4], [1.028, 9.789, 15.57], [9.156, 2.976, 21.388], [5.159, 6.469, 22.976], [2.494, 1.222, 21.868], [3.907, 2.978, 21.39], [9.14, 6.576, 19.321], [7.749, 8.22, 21.87], [4.338, 3.643, 16.259], [1.378, 6.47, 21.579], [0.2, 1.632, 18.527], [5.687, 5.593, 18.925], [5.039, 8.354, 18.884], [9.294, 2.882, 19.299], [9.114, 4.728, 23.346], [3.91, 9.968, 21.384], [1.377, 2.971, 21.579], [2.669, 1.258, 19.738], [6.693, 8.143, 16.654], [0.274, 4.181, 19.185], [0.411, 7.168, 18.963], [1.949, 3.086, 19.033], [6.19, 7.064, 14.279], [10.409, 9.97, 22.975], [4.024, 6.47, 19.326], [1.059, 8.218, 23.396], [1.053, 1.222, 23.397], [5.159, 2.971, 22.975], [8.533, 8.766, 14.563], [1.057, 4.718, 23.396], [8.103, 4.693, 19.618], [3.866, 8.221, 23.338], [3.555, 9.974, 19.278], [10.408, 2.971, 22.973], [6.727, 9.227, 18.317], [5.323, 0.328, 18.834], [4.839, 7.428, 15.797], [6.633, 9.969, 21.576], [9.156, 6.473, 21.387], [7.524, 7.854, 13.401], [6.777, 0.958, 14.884], [2.782, 9.518, 14.162], [8.743, 6.202, 15.116], [9.734, 10.337, 11.732], [8.323, 1.025, 13.362], [5.518, 4.193, 12.686], [3.374, 6.693, 17.345], [9.706, 1.416, 15.817], [8.453, 3.203, 17.436], [10.137, -0.169, 14.031], [8.452, 7.785, 16.162], [4.457, 3.05, 13.441], [5.747, 3.035, 17.669], [10.232, 4.094, 15.767], [2.855, 4.79, 19.693], [8.292, 6.346, 17.52], [6.989, 5.041, 14.015], [9.84, 7.721, 11.286], [6.468, 1.553, 18.295]]}, "run_times": ["melt and quench of 2 cells with the learned potential PET-MAD, 64 runs (164 atoms): 1,995 to 9,779 s each on 4 vCPUs (AMD EPYC, Intel Xeon).", "r²SCAN relaxation, 128 runs (164 atoms): 112 to 1,323 s each on 16 vCPUs (AMD EPYC, Intel Xeon).", "HSE06 single point, 4 runs (164 atoms): 465 to 847 s each on 16 vCPUs (AMD EPYC, Intel Xeon)."]}